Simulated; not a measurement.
{"formula": "CaMn3O6", "space_group": "Cmc2_1", "property": "relaxed structure and formation energy", "method": {"name": "r²SCAN+U (U = 1.7 eV on Mn)", "program": "dft", "known_error": "On oxides and halides with a U in our tests, it missed measured formation enthalpies by 0.03 eV per atom and volumes by 1% on average. Its competing phases and elements may have used any of our builds. Put on one zero, their energies agreed within 0.13 meV per atom in nine of ten, but about one magnetic run in fifty ended in another state."}, "notes": ["A learned potential took the relaxation's first steps, and DFT finished it. No distortion of lower symmetry was looked for, except any that an order of spins or orbitals brings, so the crystal may be unstable against one.", "The hull is built from a list of measured and predicted phases of these elements, in the same method. Most of those were relaxed by a learned potential and then loosely by DFT, which in a few left the potential's cell as it was.", "The energies of the metals with a U, and of O₂, F₂ and Cl₂, each have a shift that is fitted to measured formation enthalpies.", "A label such as Mn1 counts that element's sites, in the structure's order.", "The formation energy is relative to fcc Ca, Mn's fitted energy and O₂'s fitted energy.", "r²SCAN+U can choose the wrong magnetic order, or give one to a crystal that really has none."], "caution": "Some of these results are doubtful; see the notes after them.", "values": {"formation_energy_eV_per_atom": -2.191, "energy_above_hull_meV_per_atom": 112, "band_gap_eV": 0.0, "states_at_fermi_level_per_eV_per_atom": 0.13, "unenhanced_sommerfeld_coefficient_mJ_per_K2_per_mol_of_atoms": 0.31, "density_g_per_cm3": 4.35, "volume_Å3_per_atom": 11.48, "magnetic_order": "ferromagnetic", "kind_of_order_is_decided_in_this_method": false, "net_moment_μB_per_formula_unit": 11.0, "dimensions_of_bonding": 3, "is_polar": true, "nearest_neighbours_Å": {"Mn–O": 1.87, "Ca–O": 2.32}, "neighbours": {"Ca": "7 O (4 at 2.32 to 2.37 and 3 at 2.71 to 2.78 Å) [2 more O at 3.29 Å]", "Mn1": "6 O (2 at 1.90, 2 at 1.94 and 2 at 2.62 Å) [MnO₄ square, angles 85 to 92°; 1 more O at 3.06 Å]", "Mn2": "6 O at 1.87 to 2.06 Å [MnO₆ octahedron, uneven bonds, angles 80 to 103°]", "O1": "4 Mn (2 at 2.05 and 2 at 2.06 Å) and 1 Ca at 2.37 Å", "O2 and O4": "2 Mn at 1.87 to 1.90 Å (89 to 110° apart) and 2 Ca (1 at 2.32 to 2.36 and 1 at 2.71 to 2.78 Å)", "O3": "4 Mn (3 at 1.92 to 1.96 and 1 at 2.62 Å)"}, "shortest_distances_of_other_pairs_Å": {"Mn–Mn": 2.63, "Ca–Mn": 3.24}, "lowest_mixture_of_other_formulas": [{"formula": "CaMn7O12", "space_group": "Im-3", "share_of_atoms": 0.5, "formation_energy_eV_per_atom": -2.162, "structure_is_from": "the Materials Project"}, {"formula": "Ca2Mn3O8", "space_group": "C2/m", "share_of_atoms": 0.325, "formation_energy_eV_per_atom": -2.432, "structure_is_from": "the Materials Project"}, {"formula": "CaMn2O4", "space_group": "Pbcm", "share_of_atoms": 0.175, "formation_energy_eV_per_atom": -2.469}], "energy_above_that_mixture_meV_per_atom": 112}, "measured": ["Measured on CaMn3O6 (P21/c): volume 10.85 Å³/atom (diffraction)."], "structure": {"cell": {"a": 7.259, "b": 12.858, "c": 4.919}, "sites": [["Ca", "4a", 0, 0.2136, 0], ["Mn", "4a", 0, 0.3991, 0.4465], ["Mn", "8b", 0.181, 0.0632, 0.5447], ["O", "4a", 0, 0.0371, 0.8606], ["O", "4a", 0, 0.1609, 0.4518], ["O", "8b", 0.1812, 0.4513, 0.7033], ["O", "8b", 0.1858, 0.3352, 0.2321]], "relaxed_in": "r²SCAN+U (U = 1.7 eV on Mn)", "before_relaxation": {"source": "a calculated one from the Alexandria database", "space_group": "Cmc2_1", "cell": {"a": 7.39, "b": 13.078, "c": 4.988}, "sites": [["Ca", "4a", 0, 0.2136, 0], ["Mn", "4a", 0, 0.4017, 0.4375], ["Mn", "8b", 0.1809, 0.0634, 0.5395], ["O", "4a", 0, 0.0378, 0.8568], ["O", "4a", 0, 0.1612, 0.4453], ["O", "8b", 0.1794, 0.453, 0.6996], ["O", "8b", 0.1851, 0.3348, 0.2263]]}}, "notes_on_the_results": {"notes": ["The states at the Fermi level are averaged over about 0.1 eV. Its bands overlap so little that this average may be what gives it most of them, so they and the Sommerfeld coefficient are only rough.", "Through its 7 O, Ca shares faces with 2 Mn, an edge with 1 Mn, and corners with 6 Ca and 8 Mn. Through its 6 O, Mn1 shares edges with 1 Ca and 6 Mn, and corners with 2 Ca and 2 Mn (Mn–O–Mn 150°). Through its 6 O, Mn2 shares faces with 1 Ca and 1 Mn, edges with 4 Mn, and corners with 3 Ca and 3 Mn (Mn–O–Mn 147 to 150°).", "Another structure of this formula, a measured one (COD 4001598) in space group P2_1/c, lies 102 meV per atom below the crystal. That structure has a formation energy of −2.293 eV per atom and 10.9 Å³ per atom, and is listed with 80 atoms in its primitive cell. On its own mesh of k-points, that structure's gap is 0.9 eV in r²SCAN+U (a full calculation may find another magnetic order, and a gap that differs by about 1 eV).", "The magnetic order is undecided, since the lowest states are too close to rank with confidence.", "Occupations of the d shells' natural orbitals, out of 1 for each spin, with U = 1.7 eV on Mn: Mn1, majority 0.99 × 3, 0.97, 0.54 and minority 0.25, 0.10, 0.08, 0.07, 0.06; Mn2, majority 0.99 × 3, 0.75, 0.52 and minority 0.28, 0.21, 0.11, 0.10 × 2.", "The electrons with a U may settle in several states, and this is the lowest that a search found in this cell.", "It has no gap, as the valence and conduction bands overlap, by at least 0.06 eV.", "The crystal comes out as a metal with its U, which suits insulators: a U favours moments, and an order of charges or orbitals that would open a gap can be missed."]}, "run_times": {"relaxation_and_ground_state": ["The learned potential PET-OMat, first guess at the structure, which DFT may not use (20 atoms): 13 s on 4 vCPUs (AMD EPYC).", "r²SCAN+U single point, 4 runs (20 atoms, spin-polarised): from 16 s (24 k-points, light settings) to 35 s (48 k-points) on 4 vCPUs (Intel Xeon), summing to 1.7 min.", "r²SCAN+U single point, 20 runs (spin-polarised): from 8 s (20 atoms, 120 k-points, light settings) to 2.8 min (40 atoms, 256 k-points) on 16 vCPUs, summing to 12 min.", "r²SCAN+U search for the lowest filling of the orbitals, 2 runs (20 atoms, 12 k-points, spin-polarised, light settings): 26 to 50 s each on 4 vCPUs (Intel Xeon).", "r²SCAN+U relaxation, 2 runs (spin-polarised): 49 s (20 atoms, 150 k-points, 6 steps) and 3.5 min (40 atoms, 45 k-points, 11 steps) on 16 vCPUs (Intel Xeon).", "r²SCAN+U single point with band energies, 3 runs (20 atoms, 512 k-points, spin-polarised): from 27 s (bands at 16 k-points) to 2.0 min (bands at 51 k-points) on 16 vCPUs, summing to 3.5 min.", "Together these used 5.5 vCPU-hours."]}}